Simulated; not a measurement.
{"material": "amorphous SiO₂/largely crystalline HfO₂ with an oxide layer of Ra, at 3.6×10¹⁴ cations/cm²", "family": "thinner and thicker dipole layers between amorphous silica and largely crystalline hafnia", "design": {"dopant": "Ra", "codopant": null, "share": 50, "cations": 4}, "added_cations_1e14_per_cm2": {"Ra": 3.63}, "method": "Learned potentials made this structure. NEP89 quenched the two films, and PET-MAD relaxed them, and then, with every mass set to 25 u, melted the middle of the stack at 5000 K, held it at 3200 K for 4.5 ps, cooled it to 1400 K in 9 ps and then to 100 K, and relaxed it. r²SCAN at 500 eV (PAW, Γ point, dipole correction) then relaxed it for up to 12 steps, towards 0.12 eV/Å. Atoms tagged 0 stayed where the potentials put them, and those tagged 2 moved as one body. The undoped stacks' and crystalline oxides' values were calculated beforehand in the DFT code, with the same PAW files. A threshold shift is the vacuum step of a blank, which is the same stack with a layer of HfO₂, less this stack's. The blank's layer has as many cations as this one. What HSE06 adds to the blank is taken from a blank with eight. No cell was tested for whether bonds still join the silica to the hafnia.", "check_against_measurements": "At this dose the method failed its check. With La, Al and Y, mean shifts from the blank were 0.165 V off, where predicting no shift gives 0.166, though the three came out in the measured order. From the stack with no layer, which wasn't the check's zero, they were 0.05 V off. The measured values were interpolated or scaled from other doses, and the other elements and quantities are unchecked at this one. No measured shift was compared for Ra.", "limits": "There is no silicon channel, gate metal or fixed charge, and the layer was put at the interface by hand. The potentials have no explicit long-range electrostatics. PET-MAD's energies favour large dipoles more than r²SCAN's do, so it probably exaggerates differences between layers. The slab's free faces can set its gap. The melt's height is fixed by an assumed volume for each oxide, which the added thickness mostly repeats.", "note": "This is one small glass. Its step scatters from glass to glass by 0.6 to 1.2 V, depending on the layer, so only the mean of many is a prediction. A state's shares are as the DFT code divides it among the atoms, and another division would give other shares.", "zero_of_the_shifts": "The blank only adds HfO₂ to HfO₂, which should shift nothing, yet its vacuum step lies 0.21 ± 0.05 V from that of the stack with no layer, for an unknown cause. So the zero of these shifts is unsure by about that much, and those from the blank were mostly more negative than the measured ones.", "threshold_shift_of_all_cells_V": {"mean": -0.875, "standard_error": 0.082, "cells": 128, "mean_from_the_stack_with_no_layer": -0.662}, "r2SCAN": {"vacuum_step_hafnia_less_silica_eV": 0.18, "slab_gap_eV": 3.555, "highest_filled_state_shares": {"O": 0.94, "Si": 0.0, "Hf": 0.02, "Ra": 0.04}, "lowest_empty_state_shares": {"O": 0.67, "Si": 0.28, "Hf": 0.03, "Ra": 0.02}, "threshold_shift_V": -1.847, "largest_force_left_eV_per_angstrom": 0.109, "dopants": {"Ra": {"effective_coordination_number": 5.52, "oxygen_bond_angstrom": 2.783, "share_of_its_oxygens_on_Si": 0.14, "share_of_its_oxygens_on_Hf": 0.95}}, "Si_O_Si_bridges": 46, "oxygens_on_one_Si": 4, "O_O_bonds": 0}, "structure_from_the_learned_potentials": {"cell_angstrom": [10.5, 10.5, 28.0], "elements": "O O O Si O O Si O O Si Si Si O O Si Si O Si O Si O Si Si Si O O Si O Si O O O Si Si O O Si O O Si O O Si O O O O O O O O O O Si O Si Si O O Si O O O O O O O O Si O O O O O O O Hf Hf Hf Hf Hf Hf O Hf O Hf O O O O Hf O Hf O O O Hf O O Hf O O O O O O Hf Hf O O O O Hf Hf O O O O O O O O O O Hf O O O O O Hf Hf Hf Hf O Hf O Hf O O O O O Hf O O O Ra Ra O Ra Ra", "tags": "10010000100000111011110111110010001010000100001011110011000110000111010121122221211111121222112222112211111121212121211121222121221122221212122111111111", "positions_angstrom": [[4.122, 8.855, 14.232], [1.394, 6.51, 7.272], [8.62, 4.161, 5.014], [0.509, 6.626, 10.858], [8.257, 10.079, 8.554], [5.277, 7.773, 5.486], [3.845, 8.242, 6.054], [9.301, 0.424, 6.452], [1.98, 5.946, 10.793], [4.896, 7.31, 8.764], [1.675, 0.043, 8.64], [8.517, 4.153, 8.142], [9.757, 8.275, 7.186], [2.667, 0.768, 7.603], [8.231, 10.14, 10.186], [6.915, 2.496, 10.955], [3.694, 7.334, 12.086], [6.628, 7.547, 6.34], [4.463, 6.135, 9.741], [4.082, 10.246, 10.238], [4.556, 1.289, 9.845], [7.397, 7.866, 11.892], [4.367, 3.67, 6.057], [4.514, 8.631, 12.681], [9.655, 9.948, 10.992], [9.995, 5.492, 11.454], [8.462, 5.087, 11.032], [0.587, 7.876, 11.903], [2.022, 5.938, 5.889], [6.277, 7.185, 7.907], [7.378, 8.817, 10.591], [3.202, 4.806, 5.922], [3.911, 0.792, 6.592], [8.727, 9.536, 7.103], [6.366, 2.953, 9.478], [3.847, 7.892, 7.658], [10.049, 9.093, 12.355], [3.892, 2.138, 5.634], [4.679, 3.568, 7.646], [0.535, 7.675, 7.992], [0.061, 2.708, 6.183], [8.047, 3.575, 11.481], [7.195, 4.681, 5.684], [7.486, 8.92, 6.272], [1.434, 8.998, 8.236], [0.747, 5.16, 5.172], [0.09, 9.93, 13.591], [3.81, 9.864, 5.811], [0.017, 7.109, 9.419], [7.528, 0.996, 10.788], [4.276, 10.014, 11.865], [4.221, 3.678, 14.185], [7.202, 4.192, 7.222], [10.064, 4.243, 5.834], [7.501, 6.307, 11.486], [3.564, 6.052, 11.096], [5.148, 2.332, 8.575], [7.341, 6.294, 5.623], [0.371, 0.977, 8.438], [5.068, 3.966, 12.819], [2.45, 10.381, 10.052], [2.702, 7.331, 5.3], [9.688, 4.899, 7.285], [8.979, 2.593, 8.259], [5.714, 4.137, 5.206], [4.008, 4.682, 11.793], [6.174, 4.985, 13.386], [8.361, 5.044, 9.44], [9.943, 1.676, 7.307], [6.061, 8.171, 12.725], [5.21, 1.019, 7.588], [4.759, 8.816, 9.677], [10.036, 0.841, 22.986], [5.353, 9.964, 16.586], [9.721, 5.915, 17.099], [1.287, 3.234, 20.97], [3.039, 4.651, 21.451], [1.287, 1.989, 22.558], [8.293, 7.233, 22.561], [5.777, 4.816, 15.361], [6.539, 4.652, 21.45], [8.158, 4.908, 18.343], [9.364, 1.208, 15.52], [8.798, 6.405, 15.421], [7.476, 6.754, 18.497], [10.062, 9.777, 15.614], [4.237, 6.336, 15.606], [8.298, 8.483, 20.978], [9.08, 3.225, 17.35], [1.288, 5.762, 21.171], [10.04, 9.898, 21.464], [1.29, 8.483, 20.978], [0.715, 5.891, 18.396], [1.049, 9.845, 16.938], [10.043, 8.53, 22.94], [3.038, 8.532, 22.934], [8.288, 1.986, 22.556], [3.036, 3.284, 22.926], [3.168, 2.294, 17.636], [5.286, 8.113, 15.748], [10.037, 3.282, 22.931], [4.788, 0.513, 21.167], [7.519, 4.907, 16.381], [5.372, 1.288, 18.582], [10.02, 10.04, 19.346], [10.249, 7.542, 18.98], [4.889, 9.784, 18.542], [3.657, 6.014, 17.665], [4.79, 5.766, 21.163], [1.922, 5.35, 16.854], [6.536, 3.283, 22.922], [3.162, 4.685, 19.25], [3.036, 9.9, 21.46], [8.408, 8.405, 18.784], [3.043, 6.089, 22.979], [6.562, 4.05, 19.204], [8.29, 0.51, 21.172], [10.019, 4.597, 19.348], [6.615, 2.814, 15.323], [8.63, 9.162, 16.933], [3.038, 0.843, 22.982], [8.671, 8.282, 12.806], [1.286, 0.511, 21.173], [4.786, 3.239, 20.967], [6.538, 9.9, 21.459], [4.726, 7.801, 17.708], [6.54, 6.089, 22.978], [10.23, 7.723, 15.083], [8.294, 3.234, 20.97], [8.291, 5.762, 21.167], [8.569, 3.072, 15.459], [4.585, 3.145, 18.762], [4.787, 1.989, 22.552], [4.791, 7.236, 22.557], [10.039, 6.088, 22.983], [10.04, 4.649, 21.455], [9.398, 4.726, 14.515], [1.29, 7.234, 22.562], [2.252, 7.26, 18.565], [6.541, 8.531, 22.931], [2.978, 9.953, 19.27], [4.789, 8.488, 20.975], [6.536, 0.843, 22.98], [1.23, 8.994, 18.783], [6.72, 9.569, 19.313], [4.859, 4.405, 17.183], [5.729, 2.654, 12.079], [4.046, 1.368, 15.349], [7.89, 1.365, 18.552], [6.856, 7.048, 15.253], [0.929, 2.099, 18.539], [1.696, 5.972, 14.33]]}, "structure_after_r2SCAN": {"cell_angstrom": [10.5, 10.5, 28.0], "elements": "O O O Si O O Si O O Si Si Si O O Si Si O Si O Si O Si Si Si O O Si O Si O O O Si Si O O Si O O Si O O Si O O O O O O O O O O Si O Si Si O O Si O O O O O O O O Si O O O O O O O Hf Hf Hf Hf Hf Hf O Hf O Hf O O O O Hf O Hf O O O Hf O O Hf O O O O O O Hf Hf O O O O Hf Hf O O O O O O O O O O Hf O O O O O Hf Hf Hf Hf O Hf O Hf O O O O O Hf O O O Ra Ra O Ra Ra", "tags": "10010000100000111011110111110010001010000100001011110011000110000111010121122221211111121222112222112211111121212121211121222121221122221212122111111111", "positions_angstrom": [[4.186, 8.677, 14.256], [1.394, 6.51, 7.272], [8.62, 4.161, 5.014], [0.527, 6.538, 10.823], [8.257, 10.079, 8.554], [5.277, 7.773, 5.486], [3.845, 8.242, 6.054], [9.301, 0.424, 6.452], [1.995, 5.86, 10.707], [4.896, 7.31, 8.764], [1.675, 0.043, 8.64], [8.517, 4.153, 8.142], [9.757, 8.275, 7.186], [2.667, 0.768, 7.603], [8.251, 10.059, 10.19], [6.924, 2.41, 10.932], [3.696, 7.233, 12.066], [6.628, 7.547, 6.34], [4.474, 6.114, 9.714], [4.076, 10.22, 10.266], [4.544, 1.266, 9.833], [7.421, 7.789, 11.873], [4.367, 3.67, 6.057], [4.512, 8.517, 12.692], [9.686, 9.867, 10.964], [10.026, 5.38, 11.393], [8.476, 5.007, 11.033], [0.601, 7.777, 11.854], [2.022, 5.938, 5.889], [6.277, 7.185, 7.907], [7.409, 8.715, 10.543], [3.202, 4.806, 5.922], [3.911, 0.792, 6.592], [8.727, 9.536, 7.103], [6.399, 2.897, 9.444], [3.847, 7.892, 7.658], [10.086, 8.991, 12.33], [3.892, 2.138, 5.634], [4.679, 3.568, 7.646], [0.535, 7.675, 7.992], [0.061, 2.708, 6.183], [8.064, 3.486, 11.433], [7.195, 4.681, 5.684], [7.486, 8.92, 6.272], [1.434, 8.998, 8.236], [0.747, 5.16, 5.172], [0.146, 9.782, 13.573], [3.81, 9.864, 5.811], [0.018, 7.06, 9.391], [7.536, 0.912, 10.777], [4.253, 9.917, 11.882], [4.188, 3.467, 14.105], [7.202, 4.192, 7.222], [10.064, 4.243, 5.834], [7.533, 6.221, 11.518], [3.567, 5.967, 11.067], [5.148, 2.332, 8.575], [7.341, 6.294, 5.623], [0.371, 0.977, 8.438], [5.03, 3.822, 12.771], [2.445, 10.38, 10.052], [2.702, 7.331, 5.3], [9.688, 4.899, 7.285], [8.979, 2.593, 8.259], [5.714, 4.137, 5.206], [3.988, 4.574, 11.735], [6.155, 4.815, 13.326], [8.329, 5.027, 9.436], [9.943, 1.676, 7.307], [6.071, 8.092, 12.671], [5.21, 1.019, 7.588], [4.76, 8.809, 9.66], [10.202, 0.433, 22.971], [5.494, 9.619, 16.581], [9.887, 5.566, 17.052], [1.453, 2.826, 20.955], [3.205, 4.243, 21.437], [1.453, 1.58, 22.543], [8.458, 6.825, 22.546], [5.899, 4.523, 15.321], [6.705, 4.244, 21.436], [8.319, 4.522, 18.317], [9.424, 0.876, 15.527], [8.925, 6.083, 15.415], [7.661, 6.382, 18.436], [10.153, 9.439, 15.614], [4.332, 6.026, 15.584], [8.464, 8.074, 20.964], [9.2, 2.887, 17.309], [1.454, 5.354, 21.156], [10.205, 9.489, 21.449], [1.456, 8.075, 20.963], [0.865, 5.513, 18.356], [1.152, 9.496, 16.909], [10.208, 8.121, 22.926], [3.204, 8.123, 22.919], [8.454, 1.578, 22.541], [3.202, 2.876, 22.912], [3.384, 1.936, 17.598], [5.386, 7.798, 15.733], [10.203, 2.874, 22.917], [4.953, 0.105, 21.153], [7.641, 4.579, 16.339], [5.562, 0.923, 18.606], [10.178, 9.656, 19.34], [10.412, 7.173, 18.943], [5.055, 9.444, 18.529], [3.805, 5.639, 17.63], [4.956, 5.358, 21.148], [2.076, 4.932, 16.831], [6.702, 2.874, 22.907], [3.352, 4.316, 19.236], [3.202, 9.491, 21.446], [8.565, 8.024, 18.783], [3.209, 5.68, 22.965], [6.72, 3.707, 19.193], [8.456, 0.101, 21.157], [10.173, 4.236, 19.329], [6.721, 2.563, 15.142], [8.754, 8.815, 16.931], [3.204, 0.435, 22.968], [8.682, 8.238, 12.768], [1.452, 0.103, 21.158], [4.951, 2.831, 20.953], [6.704, 9.492, 21.445], [4.874, 7.442, 17.683], [6.706, 5.681, 22.964], [10.301, 7.43, 14.994], [8.46, 2.826, 20.955], [8.456, 5.354, 21.153], [8.679, 2.755, 15.424], [4.774, 2.777, 18.729], [4.952, 1.581, 22.537], [4.957, 6.827, 22.543], [10.205, 5.679, 22.969], [10.206, 4.241, 21.441], [9.543, 4.399, 14.491], [1.456, 6.826, 22.548], [2.387, 6.899, 18.458], [6.707, 8.123, 22.917], [3.133, 9.569, 19.248], [4.955, 8.079, 20.961], [6.702, 0.434, 22.966], [1.383, 8.63, 18.751], [6.872, 9.166, 19.302], [5.033, 4.047, 17.126], [5.707, 2.538, 11.999], [4.27, 1.058, 15.279], [8.101, 0.928, 18.527], [6.973, 6.757, 15.228], [1.124, 1.751, 18.501], [1.856, 5.533, 14.314]]}, "run_times": ["melt and quench of 2 cells with the learned potential PET-MAD, 64 runs (152 atoms): 1,861 to 4,522 s each on 4 vCPUs (AMD EPYC, Intel Xeon).", "r²SCAN relaxation, 128 runs (152 atoms): 225 to 1,373 s each on 16 vCPUs (AMD EPYC, Intel Xeon).", "HSE06 single point, 4 runs (152 atoms): 377 to 443 s each on 16 vCPUs (AMD EPYC)."]}